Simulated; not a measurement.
{"formula": "TiWO4", "space_group": "Cmmm", "property": "magnetic ordering temperature, exchange couplings and magnons", "method": {"name": "r²SCAN linear response, with a classical Monte Carlo", "program": "The DFT code and UppASD 6.0.2", "known_error": "On insulators it came within a fifth of the measured ordering temperature for 10 of 16 in our first test, but within a quarter for only 3 of 11 in a second, where it gave 0.5 to 5 times the measured one."}, "notes": ["These values belong to the calculated collinear order, which may well not be the real one, and another order would have others.", "The spins are turned slightly, with all the electrons free to relax, and the energy is mapped on E = −Σ J e·e over pairs of unit vectors, so a positive J favours parallel spins.", "The response is on a k-mesh of 384 points, with 252 empty bands and a smearing of 0.1 eV.", "The response leaves out the U with which the crystal was relaxed.", "The Curie–Weiss temperature is much rougher than an ordering temperature, and can have the wrong sign where couplings compete.", "The values leave out spin–orbit coupling.", "The remaining notes are on the crystal's structure and ground state.", "The gap in r²SCAN+U may be too narrow, but a U on Mo or W can also open a gap in a crystal that is really a metal.", "The magnetic orders were compared without spin–orbit coupling, which is strong on W, and can change which is lowest.", "r²SCAN+U can choose the wrong magnetic order, or give one to a crystal that really has none."], "caution": "Some of these results are doubtful; see the notes after them.", "values": {"neel_temperature_K": null}, "structure": {"cell": {"a": 6.565, "b": 6.678, "c": 3.023}, "sites": [["Ti", "2a", 0, 0, 0], ["W", "2c", 0.5, 0, 0.5], ["O", "4h", 0.195, 0, 0.5], ["O", "4i", 0, 0.2913, 0]], "relaxed_in": "r²SCAN+U (U = 1.4 eV on Ti and 3 eV on W)", "starting_structure": "a calculated one from the Alexandria database"}, "ground_state": {"method": "r²SCAN+U", "program": "dft", "energy_above_hull_meV_per_atom": 19, "magnetic_order": "antiferromagnetic"}, "notes_on_the_results": {"notes": ["Since this calculation closes the gap, none of the figures below is given as a value.", "In this calculation it is a metal, although the ground state has a gap, so what follows are a metal's couplings and may be far from the insulator's. Its spins are W 1.76 μB, with what they induce around them.", "The chief couplings in meV, each with the first atom's number of such neighbours and how their spins lie: W–W −20.3 (2 at 3.02 Å, opposed), +8.3 (4 at 4.68 Å, half opposed), +6.6 (8 at 5.57 Å, half opposed), +11.1 (2 at 6.05 Å, parallel), +7.4 (2 at 6.57 Å, parallel), +4.8 (4 at 7.33 Å, parallel).", "All of one atom's couplings add up to: W +67.2 meV. In such a sum each counts as positive where it favours this order. The model fades them out between 7 and 14 Å, and each sum is of the faded ones, though the chief couplings are given whole. Couplings that aren't listed change these sums markedly. In the model, parallel spins lie 28 meV per spin below this order, with the structure held.", "Cooled in UppASD, the model ends in another collinear order, 28 meV per spin below this order. That gain is 45.3% of the cooled state's energy. In that state the W–W pairs at 3.02 Å that are opposed in this order have a mean cosine of +1.00, and the W–W pairs at 5.57 Å that are opposed in this order have a mean cosine of +1.00.", "In a classical Monte Carlo (UppASD) the cooled state orders at 385 K, against 478 K in mean field. That state isn't the collinear order that was calculated. Couplings from small turns may not hold so far from the calculated order, so they suggest only that turning some spins would lower it. The Curie–Weiss temperature is +478 K.", "The remaining notes are on the crystal's structure and ground state.", "Another structure of this formula, one from the Materials Project in space group P2/m, lies 6 meV per atom below the crystal.", "In rougher runs, whose k-points may differ, another magnetic order has nearly the lowest one's energy, and a gap in r²SCAN+U that is about 0.4 eV narrower.", "Against the structure on which the magnetic orders were first compared, the lowest one's relaxation strains the crystal by up to 2.9% and shifts atoms by up to 0.04 Å.", "A U works against bonds between atoms of Mo or W, and favours moments in their place: in our tests with r²SCAN, it removed the pairs of MoO₂'s measured structure, and took the real La₂Mo₂O₇ from 9 to 67 meV per atom above the hull. Here such atoms have moments and lie near enough to bond, so those moments, the structure and any gap may be false, and the crystal may seem more stable than it is."]}, "run_times": {"this_property": ["r²SCAN single point (24 atoms, 48 k-points, spin-polarised, light settings): 48 s on 4 vCPUs (AMD EPYC).", "r²SCAN single point with exchange couplings (24 atoms, 384 k-points, spin-polarised): 63 min on 16 vCPUs (AMD EPYC).", "UppASD, classical Heisenberg Monte Carlo temperature scan with the model's ground state (4 spins and 352 couplings per cell, supercells of some thousands of spins): 36 s on 16 vCPUs (AMD EPYC).", "Together these used 17 vCPU-hours."]}}